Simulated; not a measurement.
{"formula": "Ba3Sr2Pd", "space_group": "Immm", "property": "magnetic moments under pressure", "method": {"name": "r²SCAN, from cells of slightly less and more volume with the shape and atoms relaxed, at 0 K", "program": "dft", "known_error": "In our tests of r²SCAN on three strongly magnetic metals, the net moment's fall with pressure was within 12% of the measured one in two of them, but three times too small in YFe₂, and in 29 crystals whose d ln m/d ln V was 1 or more, another meta-GGA found no magnetic order in half, and typically differed by a factor of two in the rest."}, "caution": "The crystal's structure or ground state is in some doubt; see the notes after the results.", "structure": {"cell": {"a": 4.505, "b": 6.347, "c": 22.497}, "sites": [["Ba", "2a", 0, 0, 0], ["Ba", "4i", 0, 0, 0.4015], ["Sr", "4i", 0, 0, 0.2036], ["Pd", "2d", 0.5, 0, 0.5]], "relaxed_in": "r²SCAN", "starting_structure": "a calculated one from the Alexandria database"}, "values": {"log_moment_slope_with_log_volume": 1.81, "hydrostatic_bulk_modulus_GPa": 12.2}, "ground_state": {"method": "r²SCAN", "program": "dft", "energy_above_hull_meV_per_atom": 34, "magnetic_order": "ferromagnetic", "kind_of_order_is_decided_in_this_method": false}, "notes_on_the_results": {"notes": ["With 2% less and more volume (steps of 0.02 in ln V), and the shape and atoms relaxed, in the same magnetic order, the pressure changes by +0.25 and −0.24 GPa, which is a bulk modulus of 12.2 GPa. Each 1% of volume changes a by 0.38%, b by 0.23% and c by 0.39%.", "The integral of the spin density's size, which is 0.17 μB per atom, changes by −3.47% when squeezed and by +3.78% when stretched, so d ln m/d ln V is 1.81. The net moment changes by −0.024 and +0.020 μB per formula unit.", "The remaining notes are on the crystal's structure and ground state.", "The magnetic order is undecided, since a rougher run with opposed spins, which are slight within the atomic spheres, ended near or below parallel spins and wasn't followed up. DFT often gives a metal weak moments that the real one lacks, so this one's may not be real."]}, "run_times": {"this_property": ["r²SCAN relaxation in a fixed cell, 6 runs (6 atoms, 336 k-points, spin-polarised): from 26 s (1 step) to 67 s (3 steps) on 16 vCPUs, summing to 4.2 min."]}}